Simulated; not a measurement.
{"formula": "CmOBr", "space_group": "P4/nmm", "property": "electric field gradients and quadrupole couplings", "method": {"name": "r²SCAN+rVV10", "program": "dft", "known_error": "In our tests on 74 crystals, none a known magnet or with a U, 83 quadrupole couplings lay typically 10% from the measured ones, but small ones can be far off, and in four salts with nearly degenerate d orbitals Fe's Mössbauer splittings were mostly 1.6 to 3 times too large."}, "notes": ["The gradients are for atoms at rest. Vzz is the tensor's principal value of largest size. A coupling is the size of eQVzz/h, for the isotope's tabulated quadrupole moment Q (Stone, IAEA, INDC(NDS)-0833, 2021).", "Spin–orbit coupling is left out, which can move the gradients at and beside Cm. In our tests it moved some heavy elements' by next to nothing, and Bi's in Bi₂Se₃ by over half.", "The gradients are those of the magnetic state, whose order, uneven filling of the orbitals or slight distortion can give a site a gradient or an asymmetry that the structure's symmetry forbids. Where it makes a site's atoms differ, the largest is given. An NQR line leaves out the hyperfine field of that order, which would split it.", "The remaining notes are on the crystal's structure and ground state.", "Nearly all the compounds of Cm from which the hull is built are copies of like elements' compounds, so a missing competing phase is likelier than usual.", "The gap in r²SCAN+rVV10 is typically 20 to 30% too narrow, by our tests.", "With spin–orbit coupling a gap in r²SCAN+rVV10 is usually too narrow, so it needn't be nearer the real one than the gap without.", "r²SCAN+rVV10 can choose the wrong magnetic order, or give one to a crystal that really has none."], "caution": "The crystal's structure or ground state is in some doubt; see the notes after the results.", "values": {"sites": {"Cm": {"Vzz_1e21_V_per_m2": null}, "O": {"Vzz_1e21_V_per_m2": 0.32, "asymmetry": 0.0, "isotope": "17O", "quadrupole_coupling_size_MHz": 0.2, "highest_NQR_line_MHz": 0.06}, "Br": {"Vzz_1e21_V_per_m2": -5.2, "asymmetry": 0.0, "Vzz_axis": "along c", "isotope": "79Br", "quadrupole_coupling_size_MHz": 38.8, "highest_NQR_line_MHz": 19.4}}}, "structure": {"origin_choice": 2, "cell": {"a": 3.953, "c": 7.832}, "sites": [["Cm", "2c", 0.25, 0.25, 0.1531], ["O", "2a", 0.75, 0.25, 0], ["Br", "2c", 0.25, 0.25, 0.6502]], "relaxed_in": "r²SCAN+rVV10", "starting_structure": "a guess, made by putting other elements into another crystal's structure, with its cell estimated from like compounds, by learned potentials and a fit to DFT's volumes"}, "ground_state": {"method": "r²SCAN+rVV10", "program": "dft", "energy_above_hull_meV_per_atom": 0, "magnetic_order": "antiferromagnetic"}, "notes_on_the_results": {"notes": ["In 10²¹ V/m², Vzz comes out as +33.4 (asymmetry 0.00) at Cm. That isn't given as a value, since the f shell may be partly filled, and this calculation can't be relied on for which of its orbitals are filled.", "By Löwdin's projections, Br's p orbital along the axis of Vzz holds 1.82 electrons, and the two across it 1.78 each on average. These counts move charge from anions to cations, so they compare only between sites with like neighbours, and to about 0.03 electron. In our tests an imbalance of under 0.2 electron followed the gradient poorly.", "The remaining notes are on the crystal's structure and ground state.", "In rougher runs, whose k-points may differ, another magnetic order lies only 0.5 meV per Cm above the one that is given, and has a gap in r²SCAN+rVV10 that is about 0.5 eV wider."]}, "run_times": {"this_property": ["r²SCAN+rVV10 single point with electric field gradients (6 atoms, 294 k-points, spin-polarised): 62 s on 4 vCPUs (Intel Xeon).", "r²SCAN+rVV10 single point (6 atoms, 294 k-points, spin-polarised): 40 s on 4 vCPUs (Intel Xeon).", "Together these used 6.8 vCPU-minutes."]}}